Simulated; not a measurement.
{"formula": "Rb3HgMn2Cl9", "space_group": "P-3m1", "property": "refractive index and optical absorption", "method": {"name": "r²SCAN+U+rVV10 by independent particles, moved to HSE06's gap, without excitons, local fields, phonons or spin–orbit coupling", "program": "dft", "known_error": "We have no test on magnets, and in our tests on 54 other crystals with direct gaps over 1.2 eV, it missed the refractive index measured below the gap by 3% on average."}, "notes": ["In a magnet one shift for all transitions is crude, and those within an ion's own shell, which colour many such crystals, are missing. If p, d or f levels of Hg form a band edge, spin–orbit coupling mixes them, which can brighten a weak or forbidden transition, though not one that parity forbids, and can shrink the spread between polarisations.", "The onsets share the error of HSE06's gap. We have no test on such magnets, and in our tests on 44 magnetic insulators of 3d metals HSE06 missed the measured gap by 0.7 eV on average.", "The remaining notes are on the crystal's structure and ground state.", "In our tests on five chlorides and bromides, the gap in r²SCAN with a U was up to 1.5 eV too narrow.", "r²SCAN+U+rVV10 can choose the wrong magnetic order, or give one to a crystal that really has none."], "structure": {"cell": {"a": 7.213, "c": 8.847}, "sites": [["Rb", "1a", 0, 0, 0], ["Rb", "2d", "1/3", "2/3", 0.3351], ["Hg", "1b", 0, 0, 0.5], ["Mn", "2d", "1/3", "2/3", 0.8402], ["Cl", "3e", 0.5, 0, 0], ["Cl", "6i", 0.1711, 0.8289, 0.6738]], "relaxed_in": "r²SCAN+U+rVV10 (U = 1.7 eV on Mn)", "starting_structure": "a calculated one from the Alexandria database"}, "values": {"refractive_index_at_long_wavelengths": 1.82, "electronic_permittivity": 3.32, "refractive_index_at_589_nm": 1.88, "refractive_index_at_589_nm_by_polarisation": {"across c": 1.89, "along c": 1.87}, "birefringence_at_long_wavelengths": 0.005, "birefringence_at_589_nm": 0.015, "abbe_number": 16, "onset_of_direct_absorption_at_1_per_μm_eV": 2.98, "onset_above_band_gap_eV": 0.18, "onset_of_direct_absorption_at_10_per_μm_eV": 3.84, "direct_absorption_at_589_nm_per_μm": 0, "efficiency_of_an_ideal_solar_cell_0.5_μm_thick_by_direct_absorption_percent": 4.8}, "ground_state": {"method": "r²SCAN+U+rVV10", "program": "dft", "energy_above_hull_meV_per_atom": 16, "magnetic_order": "antiferromagnetic"}, "notes_on_the_results": {"notes": ["Every transition is moved up by 0.75 eV, which makes the least direct gap 2.85 eV, as in HSE06. The band gap in HSE06 is 2.80 eV, and without phonons nothing is absorbed between the two.", "The transition across r²SCAN+U+rVV10's least direct gap, at Γ, is weak: its Kane energy 2|p|²/m is 0.51 eV, as a mean over polarisations (0.76 across c and 0.00 along c). That is summed over the 2 transitions within about 0.03 eV of the lowest. The first transition at that point whose mean Kane energy is 1 eV or more lies 1.19 eV higher.", "Some polarisation reaches 1 per μm at 2.93 eV, and at 3.43 eV all of them do, a spread of 0.50 eV. By axis, it is first reached at 2.93 eV across c and 3.43 eV along c.", "Up to 10 eV, the mean ε₂, smoothed by 0.1 eV, has peaks of 1.6 at 4.6 eV and 3.2 at 6.9 eV.", "Sunlight (AM1.5G) offers 3.1 mA/cm² above the band gap of 2.80 eV, of which a film 500 nm thick on a mirror, with no reflection at its front, absorbs 2.1. With only the radiative loss of a perfect absorber with that gap, a film's efficiency would be 4.8%."]}, "run_times": {"this_property": ["HSE06 single point with band energies (15 atoms, 18 k-points, bands at 2 k-points, spin-polarised): 58 s on 16 vCPUs (Intel Xeon).", "r²SCAN+U+rVV10 single point with independent-particle optics (15 atoms, 5×5×5 k-mesh, 152 bands, k·p interpolation between the k-points, spin-polarised): 57 s on 16 vCPUs (Intel Xeon).", "r²SCAN+U+rVV10 single point with independent-particle optics (15 atoms, 5×5×5 k-mesh, 1 k-point for the optics, 37 empty bands, spin-polarised): 26 s on 16 vCPUs (AMD EPYC).", "Together these used 38 vCPU-minutes."]}}